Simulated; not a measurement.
{"formula": "CrIrPt2", "space_group": "P4/mmm", "property": "magnetocrystalline anisotropy and orbital moments", "method": {"name": "r²SCAN with spin–orbit coupling, in the projected form, by second variation, summed by tetrahedra", "program": "dft", "known_error": "On 20 ferromagnetic metals in our tests, given their measured structures and orders, it had the measured easy direction for 16 and the anisotropy constant within a factor of two for 10, but another order can reverse its sign. r²SCAN has no unique form for spins that can tilt. On 60 random magnets with small cells, in the DFT code but with smearing, older PAW data and coarser k-meshes, the spin–orbit part in its multicollinear form, which we trust less, differed from the projected form's by a median of 21%, and had the other sign for 6. In the projected form, second variation came within 10% of self-consistent runs for 56 of the 58 of those that had both."}, "notes": ["The anisotropy field is 2K/M, the magnetic hardness is √(K/μ₀M²), and the bound on the energy product is for a coercivity as large as that field.", "With so heavy an element, second variation can be a third off a self-consistent result.", "The anisotropy is for 0 K, and includes the dipolar energy. We haven't tested the orbital moments against measurements.", "The remaining notes are on the crystal's structure and ground state.", "r²SCAN puts the magnetic metals Cr, Fe and Co too low in energy beside many of their compounds, so one that has been made can seem unstable, most of all where that element is among its competing phases.", "r²SCAN can give a metal moments that are too large, or that the real one lacks, and can choose the wrong order."], "values": {"anisotropy_constant_MJ_per_m3": 12.1, "anisotropy_energy_meV_per_magnetic_atom": 4.4, "easy_axis": "c", "direction_is_clear_of_the_k_point_error": true, "anisotropy_field_T": 58, "magnetic_hardness_parameter": 7.48, "bound_on_the_energy_product_kJ_per_m3": 54, "spin_magnetisation_T": 0.52, "orbital_moments_μB": {"spins along c": {"Cr": 0.123, "Ir": 0.132, "Pt": 0.048}, "spins along a": {"Cr": 0.088, "Ir": 0.103, "Pt": 0.053}}}, "structure": {"cell": {"a": 3.851, "c": 3.887}, "sites": [["Cr", "1a", 0, 0, 0], ["Ir", "1c", 0.5, 0.5, 0], ["Pt", "2e", 0, 0.5, 0.5]], "relaxed_in": "r²SCAN", "starting_structure": "a calculated one from the Alexandria database"}, "ground_state": {"method": "r²SCAN", "program": "dft", "energy_above_hull_meV_per_atom": 67, "magnetic_order": "ferromagnetic"}, "notes_on_the_results": {"notes": ["Spin–orbit coupling is added to the collinear state by second variation. In r²SCAN the spin moments within atomic spheres are Cr 2.87, Ir −0.24, Pt −0.05 μB.", "The easy axis is c. Spins at right angles to it, along a, cost 4.35 meV per magnetic atom more, so K = 12.09 MJ/m³, to within about 0.51 from the k-points and how they are summed.", "In meV per magnetic atom, the energy along a less that along c is made of +4.14 from spin–orbit coupling in second variation with smearing, +0.20 from removing the smearing and +0.01 from the dipolar fields between the atoms (without a sample's shape). Half the change in each element's spin–orbit energy is Cr −0.36, Ir +5.02, Pt −0.33. That splits what two elements cause together equally between them, and would add up to the first part if second order were exact.", "Orbital moments are means over a site's atoms, projected on orthogonalised (Löwdin) atomic orbitals, in second variation, and positive where parallel to the atom's spin.", "The dipolar part is summed over the spin density of the run without spin–orbit coupling. It leaves out each atom's field on itself, taking an atom to be all the points that lie nearest to it.", "In its projected form, r²SCAN sees the spin density only along the direction that is being tested, so a tilt of the spins away from that direction has no exchange field.", "The finest k-mesh has 5,488 points. The directions' energies are summed on it by tetrahedra, which have no smearing but converge more slowly with the k-mesh. The density, the spin and orbital moments and the elements' shares have a Gaussian smearing of 0.1 eV. The PAW data and the cutoff, of 627 eV, are the defaults of the DFT code."]}, "run_times": {"this_property": ["r²SCAN single point (4 atoms, 686 k-points, spin-polarised): 11 s on 4 vCPUs (Intel Xeon).", "NumPy and SciPy, dipolar sum over the spin density: 2 s on 4 vCPUs (Intel Xeon).", "r²SCAN single point with force-theorem magnetic anisotropy, continued from the converged state (4 atoms, 686 k-points, 5,488-point k-mesh for the non-self-consistent bands, spin-polarised): 93 s on 4 vCPUs (Intel Xeon).", "Together these used 7.1 vCPU-minutes."]}}